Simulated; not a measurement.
{"fragment": "Ni(CH3NC(CH2)NCH3)(Me-amd)", "formula": "NiC8H17N4", "abbreviations": {"Me-amd": "N,N'-dimethylacetamidinate, C4H9N2"}, "face": "NiSi₂(111)", "about": "Part of a network of reactions for the thermal atomic layer deposition of NiSi2 on itself. The slab was cut from the crystal at rev-vdW-DF2's lattice (a = 5.437 Å), and is 10.9 Å thick, with its lowest 50% of atoms held and Si outermost. In rev-vdW-DF2 it had the lowest surface energy of 18 endings of 9 low-index faces that aren't polar, each in its smallest cell, at chemical potentials midway between those of the film's equilibria with its two neighbouring solids. In rev-vdW-DF2's tests of this slab with Cl, CO and an adatom, a finer k-mesh than the energies' moved an energy of adsorption by up to 0.02 eV (2.5%), a wider cell (where the site was the same) by 0.009 eV (1.1%), and more held layers by 0.01 eV (1.2%), where the percentages are of those energies' mean size.", "method": "Plane-wave PAW DFT. rev-vdW-DF2 made the structures and vibrations, from starts that learned potentials proposed, and r²SCAN+rVV10, optB88-vdW and RPBE are single points on those structures. optB88-vdW is close kin to rev-vdW-DF2, so their agreement shows little, and RPBE has no dispersion, so it binds large fragments too weakly. A star marks what is adsorbed. Each fragment is alone in its cell on a clean face, where a film that grows is crowded and rough. Energies are electronic, with no zero-point energy unless they say so. The slab is Ni48Si96, with its lowest 72 atoms held, in a cell of 1.54 nm² by 30 Å, with a dipole correction. Its k-mesh is 2×2 shifted for structures and 2×2 shifted for energies, which are extrapolated from a Gaussian smearing of 0.2 eV. Each energy had a search for lower electronic states. rev-vdW-DF2's also tested for a magnet, and the other methods have spin only where it found one. Free molecules and solids were relaxed in rev-vdW-DF2 too, in cells and meshes of their own, and each method has one cutoff for them and the slab. Atoms count as bonded within 1.22 times the sum of their covalent radii plus 0.1 Å, and hollows of different stacking aren't told apart. Wavenumbers are with the slab held still, so by the reduced mass the stretch of a bond to one of its atoms is too low, by up to about half where that atom is much the lighter.", "search": "The learned potential PET-MAD relaxed 112 starts, which were made by docking it at random sites. It then tried 96 changes to the lowest. Another learned potential relaxed 144 more starts. DFT relaxed 4 of the proposed structures.", "known_errors": ["Against 9 binding energies of H, O and small molecules on Ru, Rh and Ir, derived from measurements, the mean absolute error was 0.33 eV (29% of the mean size) in rev-vdW-DF2, 0.49 (43%) in r²SCAN+rVV10, 0.33 (29%) in optB88-vdW and 0.29 (25%) in RPBE. In rev-vdW-DF2, all of them were too strong. RPBE's error is mostly that of NH₃ and two alkanes, which it binds too weakly or not at all. In rev-vdW-DF2, 7 differences between them of over 0.2 eV (0.61 on average) were 25% off, and 100% had the right sign. So rev-vdW-DF2 missed our pass mark (0.2 eV and 25%, with differences under 50% off and 85% right in sign). Trends between faces are barely tested. No measured case had a halogen, a precursor or a large ligand, or was on Mo or a compound.", "In all 26 whole reactions that were checked against tabulated enthalpies (of metal halides, carbonyls and RuO₄), all four methods put the way from the gaseous precursor to the film too far uphill, by a mean 1.6 to 1.9 eV a molecule (47% to 57% of the mean size). Their spread doesn't show this error, and how it's shared among the steps is unknown.", "A random 75 early fragments were searched again, about three times as hard and from another seed. In rev-vdW-DF2 that found a state over 0.1 eV lower (3% of a mean formation energy) in 6 of them, by at most 0.8 eV. The larger ones among them had had about 50 to 65 starts on PET-MAD, where later ones have 112."], "first_starts_that_became_something_else_on_PET-MAD": {"Ni(Me-amd)* + CH3NC(CH2)NCH3*": 6, "Ni(CH3NC(CH2)N(CH3)N(CH3)C(CH3)NCH3)*": 2}, "formation_energy_eV": {"reaction": "Ni(solid) + 8 CH4(g) + 4 NH3(g) → Ni(CH3NC(CH2)NCH3)(Me-amd)* + 13.5 H2(g)", "rev-vdW-DF2": 6.9, "r²SCAN+rVV10": 7.84, "optB88-vdW": 6.55, "RPBE": 10.77, "range": "4.22 eV, 53% of their mean size (1.29 eV without RPBE)", "signs": "agree"}, "in_rev-vdW-DF2": {"bonded": "Ni to 1 Ni and 2 Si; C to 1 Si; N to 1 Si (×2)", "bonds_to_the_slab_Å": {"Ni1–Si(s)": [2.32, 2.33], "Ni1–Ni(s)": [2.55], "C2–Si(s)": [2.0], "N11–Si(s)": [1.8], "N20–Si(s)": [1.8]}, "own_bonds_Å": {"C2–C5": 1.49, "Ni1–N6": 2.06, "C5–N6": 1.32, "N6–C7": 1.47, "C5–N11": 1.41, "N11–C12": 1.47, "C16–N20": 1.47, "N20–C21": 1.39, "C21–C22": 1.51, "Ni1–N26": 1.95, "C21–N26": 1.31, "N26–C27": 1.47}, "bader_charge_e": -1.78, "bader_charges_e": {"Ni1": 0.26, "C2": -0.53, "C5": 0.92, "N6": -1.1, "C7": 0.31, "N11": -1.37, "C12": 0.31, "C16": 0.31, "N20": -1.41, "C21": 1.0, "C22": 0.01, "N26": -1.1, "C27": 0.31}, "work_function_eV": {"clean": 4.74, "with_it": 3.54}, "d_band_centre_of_the_bonded_atoms_when_clean_eV": -2.65, "largest_move_of_a_slab_atom_Å": 0.19, "poses_and_their_eV_above_it_on_the_structures_mesh": [["Ni to 1 Ni and 2 Si; C to 1 Si; N to 1 Si (×2)", 0.0], ["Ni to 1 Ni and 2 Si; C to 1 Si; N to 1 Si (×3)", 0.0], ["Ni to 1 Si; C to 1 Si; N to 1 Si (×2)", 0.27], ["Ni to 1 Ni and 2 Si; C to 1 Si; C to 1 Ni; N to 1 Si (×3)", 0.38]], "structure_Å": "Ni1 0.00 0.00 1.47; C2 -4.07 1.18 1.97; H3 -4.53 2.13 2.29; H4 -4.48 0.35 2.56; C5 -2.58 1.25 2.07; N6 -1.81 0.24 2.42; C7 -2.40 -0.93 3.08; H8 -2.96 -0.62 3.98; H9 -1.59 -1.60 3.38; H10 -3.09 -1.49 2.42; N11 -1.96 2.47 1.74; C12 -0.81 2.84 2.58; H13 -1.01 2.55 3.62; H14 0.14 2.37 2.26; H15 -0.68 3.93 2.52; C16 1.30 -4.22 2.49; H17 0.89 -4.09 3.50; H18 0.54 -4.76 1.90; H19 2.20 -4.86 2.53; N20 1.54 -2.91 1.87; C21 1.90 -1.90 2.74; C22 2.97 -2.22 3.76; H23 2.61 -2.12 4.80; H24 3.81 -1.52 3.64; H25 3.35 -3.23 3.62; N26 1.35 -0.71 2.68; C27 1.90 0.32 3.57; H28 2.92 0.61 3.26; H29 1.27 1.21 3.53; H30 1.94 -0.03 4.62; Ni(s) -0.48 0.92 -0.86; Si(s) 1.66 0.79 0.05; Si(s) -1.47 -1.01 -0.02; Si(s) -4.74 0.92 0.10; Si(s) -1.68 2.79 -0.01; Si(s) 1.74 -2.89 0.08"}, "run_times": ["a search for a fragment's poses with the learned potential PET-MAD (174 atoms): 2,298 s on 16 vCPUs (AMD EPYC).", "relaxations with a learned potential, and not DFT (174 atoms): 47 s on one shared H100.", "rev-vdW-DF2 relaxation of a slab, 5 runs (144 to 174 atoms): 56 to 599 s each on 16 vCPUs (AMD EPYC).", "rev-vdW-DF2 single point on a slab, with a search for lower electronic states, 4 runs (144 to 174 atoms): 43 to 1,007 s each on 16 vCPUs (AMD EPYC, Intel Xeon).", "r²SCAN+rVV10 single point on a slab, with a search for lower electronic states, 2 runs (144 to 174 atoms): 229 to 270 s each on 16 vCPUs (AMD EPYC).", "optB88-vdW single point on a slab, with a search for lower electronic states, 2 runs (144 to 174 atoms): 49 to 65 s each on 16 vCPUs (AMD EPYC).", "RPBE single point on a slab, with a search for lower electronic states, 2 runs (144 to 174 atoms): 35 to 84 s each on 16 vCPUs (AMD EPYC, Intel Xeon).", "rev-vdW-DF2 force constants of an adsorbate by finite differences in the DFT code, 5 runs (174 atoms): 1,071 to 4,265 s each on 16 vCPUs (AMD EPYC, Intel Xeon)."]}